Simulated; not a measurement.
{"formula": "K2NiMnS4", "space_group": "Fddd", "property": "magnetocrystalline anisotropy and orbital moments", "method": {"name": "r²SCAN with spin–orbit coupling, in the projected form, by second variation, summed by tetrahedra", "program": "dft", "known_error": "On 20 ferromagnetic metals in our tests, given their measured structures and orders, it had the measured easy direction for 16 and the anisotropy constant within a factor of two for 10, but another order can reverse its sign. r²SCAN has no unique form for spins that can tilt. On 60 random magnets with small cells, in the DFT code but with smearing, older PAW data and coarser k-meshes, the spin–orbit part in its multicollinear form, which we trust less, differed from the projected form's by a median of 21%, and had the other sign for 6. In the projected form, second variation came within 10% of self-consistent runs for 56 of the 58 of those that had both."}, "notes": ["The anisotropy is for 0 K, and includes the dipolar energy. We haven't tested the orbital moments against measurements.", "The remaining notes are on the crystal's structure and ground state.", "Without a U, r²SCAN can turn an insulating sulfide or selenide with moments into a metal, as r²SCAN did GaV₄S₈ in our tests, though most such metals had no gap in HSE06 either.", "r²SCAN can give a metal moments that are too large, or that the real one lacks, and can choose the wrong order."], "values": {"anisotropy_constant_MJ_per_m3": 0.082, "anisotropy_energy_meV_per_magnetic_atom": 0.05, "easy_axis": "b", "hard_axis": "c", "direction_is_clear_of_the_k_point_error": false, "orbital_moments_μB": {"spins along b": {"Ni": 0.076, "Mn": 0.004}, "spins along a": {"Ni": 0.076, "Mn": 0.006}}}, "structure": {"origin_choice": 2, "cell": {"a": 5.393, "b": 12.778, "c": 22.633}, "sites": [["K", "16g", 0.125, 0.125, 0.304], ["Ni", "8a", 0.125, 0.125, 0.125], ["Mn", "8b", 0.125, 0.125, 0.625], ["S", "32h", 0.123, 0.2787, 0.8212]], "relaxed_in": "r²SCAN", "starting_structure": "a calculated one from the Alexandria database"}, "ground_state": {"method": "r²SCAN", "program": "dft", "energy_above_hull_meV_per_atom": 53, "magnetic_order": "antiferromagnetic"}, "notes_on_the_results": {"notes": ["In the calculated order, spins are opposed in all of the Mn–Ni pairs at 2.70 Å. The real crystal's pattern can be another.", "Spin–orbit coupling is added to the collinear state by second variation. In r²SCAN the spin moments within atomic spheres are Ni ±1.10, Mn ±2.76, S ±0.13 μB. The magnetic atoms are taken to be those of Ni and Mn.", "The easiest direction comes out as b. Spins along a cost 0.050 meV per magnetic atom more, and along c, the hardest, 0.069. The barrier between the first two is K = 0.082 MJ/m³, to within about 0.077 from the k-points and how they are summed. K is too near its error, so which direction is easier isn't settled.", "In meV per magnetic atom, the energy along a less that along b is made of +0.0308 from spin–orbit coupling in second variation with smearing, −0.0039 from removing the smearing and +0.0228 from the dipolar fields between the atoms (without a sample's shape). Half the change in each element's spin–orbit energy is K +0.0000, Ni −0.0211, Mn +0.0270, S +0.0269. That splits what two elements cause together equally between them, and would add up to the first part if second order were exact.", "Orbital moments are means over a site's atoms, projected on orthogonalised (Löwdin) atomic orbitals, in second variation, and positive where parallel to the atom's spin.", "The dipolar part is summed over the spin density of the run without spin–orbit coupling. It leaves out each atom's field on itself, taking an atom to be all the points that lie nearest to it. With touching spheres as the atoms, it would be +0.024 meV per magnetic atom, in place of +0.023.", "In its projected form, r²SCAN sees the spin density only along the direction that is being tested, so a tilt of the spins away from that direction has no exchange field.", "The finest k-mesh has 1,296 points. The directions' energies are summed on it by tetrahedra, which have no smearing but converge more slowly with the k-mesh. The density, the spin and orbital moments and the elements' shares have a Gaussian smearing of 0.1 eV. The PAW data and the cutoff, of 528 eV, are the defaults of the DFT code."]}, "run_times": {"this_property": ["r²SCAN single point (16 atoms, 162 k-points, spin-polarised): 1.7 min on 8 vCPUs (Intel Xeon).", "NumPy and SciPy, dipolar sum over the spin density: 18 s on 8 vCPUs (Intel Xeon).", "r²SCAN single point with force-theorem magnetic anisotropy, continued from the converged state (16 atoms, 162 k-points, 1,296-point k-mesh for the non-self-consistent bands, spin-polarised): 11 min on 8 vCPUs (Intel Xeon).", "Together these used 1.7 vCPU-hours."]}}